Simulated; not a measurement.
{"formula": "RbInSiTe4", "space_group": "P2_1/m", "property": "orbital make-up of the electronic states", "method": {"name": "r²SCAN+rVV10, with Löwdin's projections of the states", "program": "our DFT code", "known_error": "In our tests on 61 crystals, our DFT code and VASP agreed within 0.05 eV on a centre and 1 point on a share nine times in ten, but another choice of orbitals often changes a share by 10 to 60% of itself, and typically moves a centre by 0.1 eV, or by 0.3 for an early metal's d and 0.7 for a metal's p."}, "notes": ["Our DFT code projects the states on free atoms' orbitals, made orthogonal by Löwdin's method, and our own script averages over energy, so counts and shares are approximate.", "A shell's centre is the mean energy of the middle 80% of its filled states, over all its element's atoms, and its marks are the means around their 10% and 90% points. Its count includes its share of the bonds, so a formally empty shell has one too.", "Energies are from the valence-band top, and states are counted down to −17 eV. A shell may have gaps between its marks, so its centre is a mean and needn't be a level. Weight in a distant band can pull a mark far out, and the centre too.", "The shares of the highest filled and the lowest empty state are means over any states that are degenerate with them. Those within 0.3 eV can differ, since a flatter band nearby can outweigh that state.", "The rest of the states lies in shells that aren't named, such as most elements' outer s, or in no orbital, as between the atoms. Most metals' empty p shells aren't projected on, so their neighbours' counts and shares take in part of that weight.", "These states are calculated without spin–orbit coupling, which would split In 5p, Rb 4p and Te 5p.", "The remaining notes are on the crystal's structure and ground state.", "Without spin–orbit coupling, a narrow gap in r²SCAN+rVV10 of a compound of Sb, Te, Hg or Tl can be too wide as well as too narrow."], "structure": {"cell": {"a": 6.898, "b": 8.004, "c": 9.644, "beta": 104.06}, "sites": [["Rb", "2e", 0.2299, 0.25, 0.0666], ["In", "2e", 0.3086, 0.25, 0.653], ["Si", "2e", 0.8191, 0.25, 0.6819], ["Te", "2e", 0.5384, 0.25, 0.4533], ["Te", "2e", 0.6516, 0.25, 0.8867], ["Te", "4f", 0.0497, 0.0015, 0.7109]], "relaxed_in": "r²SCAN+rVV10", "starting_structure": "a calculated one from the Alexandria database"}, "values": {"filled_shells": {"Rb 4p": {"electrons_per_atom": 6.0, "centre_eV": -11.72, "lower_mark_eV": -11.9, "upper_mark_eV": -11.5}, "In 5s": {"electrons_per_atom": 1.1, "centre_eV": -6.07, "lower_mark_eV": -11.4, "upper_mark_eV": -3.9}, "In 5p": {"electrons_per_atom": 1.7, "centre_eV": null, "lower_mark_eV": null, "upper_mark_eV": -1.7}, "Si 3p": {"electrons_per_atom": 2.5, "centre_eV": null, "lower_mark_eV": null, "upper_mark_eV": -2.7}, "Te 5s": {"electrons_per_atom": 1.8, "centre_eV": -10.86, "lower_mark_eV": -12.5, "upper_mark_eV": -6.2}, "Te 5p": {"electrons_per_atom": 4.4, "centre_eV": -2.32, "lower_mark_eV": -5.2, "upper_mark_eV": -0.7}}, "shares_within_0.3_eV_of_the_valence_band_top_percent": {"Te 5p": 97, "Si 3p": 1, "the rest": 2}, "shares_within_0.3_eV_of_the_conduction_band_bottom_percent": {"Te 5p": 49, "In 5s": 23, "Si 3p": 3, "In 5p": 2, "Te 5s": 1, "the rest": 22}, "shares_of_the_highest_filled_state_percent": {"Te 5p": 98, "the rest": 2}, "shares_of_the_lowest_empty_state_percent": {"Te 5p": 55, "In 5s": 19, "In 5p": 2, "the rest": 24}}, "ground_state": {"method": "r²SCAN+rVV10", "program": "our DFT code", "energy_above_hull_meV_per_atom": 73, "magnetic_order": "none"}, "notes_on_the_results": {"notes": ["Part of In 5p lies far down, among the s bands, which pull its lower mark down to −11.7 eV, and can pull its centre too, which comes out at −4.90 eV, so neither is given as a value.", "Part of Si 3p lies far down, among the s bands, which pull its lower mark down to −11.2 eV, and can pull its centre too, which comes out at −5.22 eV, so neither is given as a value.", "The highest energy at which Rb 4p holds most of the states is −11.63 eV, and the next band begins 0.10 eV above that."]}, "run_times": {"this_property": ["Our DFT code, r²SCAN+rVV10 single point with density of states (14 atoms, 60 k-points, 378-point k-mesh for the density of states): 2.4 min on 16 vCPUs (Intel Xeon)."]}}